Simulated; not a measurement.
{"formula": "Ag7RhF12", "space_group": "R-3", "property": "phonon spectrum", "method": {"name": "harmonic phonons by finite displacements in r²SCAN", "program": "Our DFT code for the forces and phonopy 4.13 for the interpolation, with our own scripts for the force constants and sums", "known_error": "In our tests of r²SCAN, 11 of 136 crystals with a measured structure had an imaginary mode, and in 7 crystals whose lowest mode was at 20i to 73i cm⁻¹, VASP's lay within 9 cm⁻¹ of it."}, "notes": ["The electrons are smeared by 0.15 eV, which weakens any anomaly that comes from the Fermi surface.", "The zone's boundary is listed only where a wave doubles the cell.", "r²SCAN can invent an imaginary mode in a magnetic metal: in our test it gave a stable ferromagnet (hcp Co) a large one, in two programs.", "The k-points can move a metal's low modes far: in our tests a denser mesh raised one by half in one metal, and made a large imaginary one real in another.", "The spectrum is that of this magnetic state, and weak moments that the real metal lacks could hide an instability.", "A negative frequency is an imaginary one.", "Wavevectors q are in the reciprocal axes of the conventional cell. After ≡ comes the shortest equivalent one.", "The remaining notes are on the crystal's structure and ground state.", "Without a U, r²SCAN can turn an insulating oxide or halide with moments into a metal.", "r²SCAN can give a metal moments that are too large, or that the real one lacks, and can choose the wrong order."], "caution": "Some of these results are doubtful; see the notes after them.", "values": {"has_imaginary_modes": null, "highest_frequency_cm-1": 520, "optical_frequencies_at_gamma_cm-1": [-23, -23, -16, -16, 24, 33, 48, 54, 54, 60, 60, 62, 64, 71, 88, 88, 93, 93, 103, 115, 115, 119, 119, 125, 127, 138, 165, 165, 169, 169, 189, 189, 198, 198, 198, 205, 218, 218, 228, 228, 232, 236, 255, 255, 277, 307, 317, 317, 367, 367, 401, 448, 448, 449, 508, 508, 511], "frequencies_at_zone_boundary_cm-1": {"q = (0, 1/2, 1) ≡ (1/2, 1/2, 0)": [-23, -14, -11, 20, 21, 26, 32, 38, 38, 42, 51, 52, 58, 63, 67, 73, 78, 82, 87, 90, 94, 98, 103, 109, 112, 115, 125, 133, 139, 160, 170, 173, 174, 183, 185, 193, 195, 199, 204, 206, 217, 219, 222, 225, 232, 256, 258, 283, 304, 325, 343, 364, 383, 385, 439, 441, 453, 507, 510, 513], "q = (1/2, 0, 1/2)": [-22, -21, 8, 10, 28, 34, 38, 43, 46, 50, 53, 58, 67, 73, 74, 77, 82, 83, 89, 91, 98, 101, 102, 103, 110, 120, 122, 144, 144, 152, 153, 172, 174, 184, 190, 193, 204, 205, 205, 208, 214, 214, 215, 229, 233, 255, 257, 288, 301, 320, 335, 364, 378, 392, 442, 445, 446, 506, 509, 518], "q = (0, 0, 3/2) ≡ (0, 1, 1/2)": [-16, -16, 33, 33, 34, 39, 42, 42, 64, 64, 65, 65, 75, 78, 78, 78, 79, 79, 82, 89, 90, 90, 95, 103, 103, 114, 115, 144, 144, 149, 149, 162, 174, 189, 189, 190, 190, 205, 206, 206, 207, 217, 219, 219, 219, 258, 258, 290, 318, 337, 337, 373, 373, 378, 437, 437, 448, 507, 507, 520]}, "dispersion_cm-1": {"(ζ, 0, 0)": {"ζ = 0": [-23, -23, -16, -16, 0, 0, 0, 24, 33, 48, 54, 54, 60, 60, 62, 64, 71, 88, 88, 93, 93, 103, 115, 115, 119, 119, 125, 127, 138, 165, 165, 169, 169, 189, 189, 198, 198, 198, 205, 218, 218, 228, 228, 232, 236, 255, 255, 277, 307, 317, 317, 367, 367, 401, 448, 448, 449, 508, 508, 511], "ζ = 3/8*": [-26, -21, -14, 10, 16, 18, 27, 28, 42, 45, 48, 50, 57, 61, 61, 66, 71, 88, 93, 94, 95, 99, 110, 112, 115, 118, 125, 129, 139, 163, 165, 170, 172, 185, 187, 196, 198, 202, 205, 214, 219, 219, 225, 230, 235, 256, 256, 280, 303, 320, 330, 366, 369, 398, 444, 445, 451, 508, 509, 512], "ζ = 3/4*": [-20, -19, 7, 14, 26, 29, 33, 35, 39, 43, 48, 50, 55, 65, 67, 74, 76, 80, 89, 93, 95, 99, 104, 109, 112, 114, 124, 132, 138, 159, 172, 173, 175, 181, 189, 193, 196, 198, 204, 207, 214, 219, 224, 224, 232, 257, 258, 283, 304, 328, 338, 370, 375, 388, 439, 441, 453, 508, 509, 513], "ζ = 3/2": [-23, -14, -11, 20, 21, 26, 32, 38, 38, 42, 51, 52, 58, 63, 67, 73, 78, 82, 87, 90, 94, 98, 103, 109, 112, 115, 125, 133, 139, 160, 170, 173, 174, 183, 185, 193, 195, 199, 204, 206, 217, 219, 222, 225, 232, 256, 258, 283, 304, 325, 343, 364, 383, 385, 439, 441, 453, 507, 510, 513]}, "(ζ, ζ, 0)": {"ζ = 0": [-23, -23, -16, -16, 0, 0, 0, 24, 33, 48, 54, 54, 60, 60, 62, 64, 71, 88, 88, 93, 93, 103, 115, 115, 119, 119, 125, 127, 138, 165, 165, 169, 169, 189, 189, 198, 198, 198, 205, 218, 218, 228, 228, 232, 236, 255, 255, 277, 307, 317, 317, 367, 367, 401, 448, 448, 449, 508, 508, 511], "ζ = 1/4*": [-27, -20, -12, 14, 18, 21, 27, 30, 40, 45, 49, 52, 57, 59, 61, 68, 71, 90, 91, 94, 95, 98, 109, 111, 115, 117, 125, 129, 139, 162, 165, 170, 173, 185, 187, 196, 198, 202, 205, 211, 218, 220, 224, 229, 234, 256, 257, 281, 303, 321, 333, 366, 371, 397, 443, 445, 451, 508, 509, 512], "ζ = 1/3": [-26, -17, -10, 16, 20, 28, 29, 35, 38, 44, 49, 55, 57, 60, 62, 70, 71, 88, 90, 93, 95, 97, 107, 111, 113, 116, 125, 131, 139, 161, 167, 171, 174, 184, 186, 195, 197, 202, 204, 206, 217, 220, 224, 227, 233, 256, 258, 282, 303, 323, 339, 365, 374, 393, 441, 443, 452, 507, 509, 512], "ζ = 1/2": [-23, -14, -11, 20, 21, 26, 32, 38, 38, 42, 51, 52, 58, 63, 67, 73, 78, 82, 87, 90, 94, 98, 103, 109, 112, 115, 125, 133, 139, 160, 170, 173, 174, 183, 185, 193, 195, 199, 204, 206, 217, 219, 222, 225, 232, 256, 258, 283, 304, 325, 343, 364, 383, 385, 439, 441, 453, 507, 510, 513]}, "(0, 0, ζ)": {"ζ = 0": [-23, -23, -16, -16, 0, 0, 0, 24, 33, 48, 54, 54, 60, 60, 62, 64, 71, 88, 88, 93, 93, 103, 115, 115, 119, 119, 125, 127, 138, 165, 165, 169, 169, 189, 189, 198, 198, 198, 205, 218, 218, 228, 228, 232, 236, 255, 255, 277, 307, 317, 317, 367, 367, 401, 448, 448, 449, 508, 508, 511], "ζ = 3/4*": [-19, -19, 24, 24, 28, 28, 30, 37, 42, 42, 52, 52, 55, 62, 74, 74, 81, 81, 93, 93, 99, 100, 100, 112, 116, 116, 118, 139, 139, 157, 167, 175, 175, 175, 189, 189, 200, 200, 205, 213, 213, 215, 225, 225, 228, 257, 257, 286, 295, 332, 332, 375, 375, 388, 442, 442, 449, 508, 508, 515], "ζ = 3/2": [-16, -16, 33, 33, 34, 39, 42, 42, 64, 64, 65, 65, 75, 78, 78, 78, 79, 79, 82, 89, 90, 90, 95, 103, 103, 114, 115, 144, 144, 149, 149, 162, 174, 189, 189, 190, 190, 205, 206, 206, 207, 217, 219, 219, 219, 258, 258, 290, 318, 337, 337, 373, 373, 378, 437, 437, 448, 507, 507, 520]}}, "density_of_states": {"bin_width_cm-1": 40, "percent_of_modes": [8, 15, 16, 7, 11, 14, 3, 3, 3, 5, 1, 4, 5], "percent_imaginary": 3.9}, "mean_frequency_cm-1": null, "zero_point_energy_meV_per_atom": null, "vibrational_entropy_J_per_K_mol_atoms": null, "isochoric_heat_capacity_J_per_K_mol_atoms": null}, "structure": {"cell": {"a": 12.58, "c": 6.51}, "sites": [["Ag", "3a", 0, 0, 0], ["Ag", "18f", -0.0044, 0.4281, 0.1776], ["Rh", "3b", 0, 0, 0.5], ["F", "18f", 0.0116, 0.1293, 0.6831], ["F", "18f", 0.0477, 0.4284, 0.78]], "relaxed_in": "r²SCAN", "starting_structure": "a calculated one from the Alexandria database"}, "ground_state": {"method": "r²SCAN", "program": "our DFT code", "energy_above_hull_meV_per_atom": 70, "magnetic_order": "ferromagnetic"}, "notes_on_the_results": {"notes": ["The force constants are from frozen waves at 4 distinct wavevectors, on a superlattice that is at least 13 Å across. The softest waves were calculated again with more k-points. One more wave was calculated, where the interpolation was imaginary. One further wave was calculated apart, and the interpolation doesn't use it.", "It isn't settled whether any mode is imaginary. The lowest calculated mode is 26i cm⁻¹ at q = (1/3, 1/3, 0). That mode's stiffness is within the calculation's noise of zero. It has 72% of its kinetic energy on Ag and 28% on F. Ag moves furthest.", "The sums over the modes don't count as values, since they need every mode to be real, which is in doubt. With every imaginary mode, which is 3.9% of all, taken as a real one of the same size, the sums over the zone give a mean frequency of 183 cm⁻¹, a zero-point energy of 34.0 meV per atom, and at 298 K an entropy of 38.1 and a heat capacity of 22.8 J/(K·mol of atoms). The lowest gap in the spectrum runs from 236 to 255 cm⁻¹.", "It's calculated as a metal, without LO–TO splitting, so if the real crystal has a gap, the top of each band of modes may be too low.", "The forces are those of its calculated ferromagnetic order at 0 K.", "The dispersion's lines are in the reciprocal axes of the conventional cell, and run from Γ up to the wave that doubles the primitive cell. A point with * is interpolated, which is least sure for the lowest branches, and can make a real mode imaginary. A mode with * that lies below the lowest calculated one may be the interpolation's own error. Here the interpolation may well make the lowest modes too soft.", "The remaining notes are on the crystal's structure and ground state.", "The Rh ions lie on a symmetry axis and, by a rough count from the net moment, may have their d level partly filled, and no run started from a Jahn–Teller distortion that alternates from ion to ion. So r²SCAN could have missed a gap that needs such a distortion, or an order of the orbitals or charges."]}, "run_times": {"this_property": ["Our DFT code, r²SCAN single point, 257 runs (spin-polarised): from 32 s (20 atoms, 144 k-points) to 11 min (40 atoms, 160 k-points) on 16 vCPUs, summing to 20 h.", "Our DFT code, r²SCAN single point, 20 runs (60 atoms, 128 k-points, spin-polarised): 5.9 to 12 min each on 32 vCPUs, summing to 2.7 h.", "phonopy, phonon spectrum and thermal properties from given force constants (20 atoms): 4 s on 4 vCPUs (Intel Xeon).", "phonopy, phonon density of states from given force constants (20 atoms): 3 s on 4 vCPUs (Intel Xeon).", "phonopy, phonon dispersion from given force constants (20 atoms): 3 s on 4 vCPUs (Intel Xeon).", "Together these used 408 vCPU-hours."]}}